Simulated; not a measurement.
{"formula": "RbCd2F5", "space_group": "Immm", "property": "spin–orbit splittings at the band edges", "method": {"name": "r²SCAN with spin–orbit coupling", "program": "dft", "known_error": "In our tests on 11 semiconductors with no atom heavier than tellurium, r²SCAN's split-off energies were typically 5% under the measured ones (in Carrier and Wei, arXiv:cond-mat/0403409), while its gaps are usually too narrow, and its spin splittings have had only one test against measurement (Sakano et al., arXiv:1205.3005)."}, "notes": ["The bands, and so the gap, were made self-consistent with spin–orbit coupling, with no atom moved.", "The crystal has an inversion, which with time reversal keeps every level twofold, so no band's spins are split.", "Coordinates of k are in the reciprocal axes of the conventional cell.", "The remaining notes are on the crystal's structure and ground state.", "The gap of a halide in r²SCAN is typically 25 to 35% too narrow, by our tests."], "values": {"r²SCAN_gap_without_the_coupling_eV": 4.19, "r²SCAN_gap_with_the_coupling_eV": 4.18, "valence_top_at": "near k = (0.4, 0.38, 0.98)", "conduction_bottom_at": "Γ", "valence_spin_splitting_meV": 0, "valence_spin_splitting_coefficient_α_eV_Å": 0, "conduction_spin_splitting_meV": 0, "conduction_spin_splitting_coefficient_α_eV_Å": 0}, "structure": {"cell": {"a": 3.532, "b": 5.727, "c": 11.94}, "sites": [["Rb", "2a", 0, 0, 0], ["Cd", "4j", 0.5, 0, 0.3164], ["F", "2d", 0.5, 0, 0.5], ["F", "8l", 0, 0.256, 0.3373]], "relaxed_in": "r²SCAN", "starting_structure": "a calculated one from the Alexandria database"}, "ground_state": {"method": "r²SCAN", "program": "dft", "energy_above_hull_meV_per_atom": 29, "magnetic_order": "none"}, "notes_on_the_results": {"notes": ["Without the coupling, neither edge is a threefold level that lies clear of the other bands, so no split-off energy is given."]}, "run_times": {"this_property": ["r²SCAN+SOC single point with band energies (8 atoms, 80 k-points, with a search for the band edges over many further k-points): 8 s on 16 vCPUs (AMD EPYC)."]}}